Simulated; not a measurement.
{"formula": "LaCuPuS4", "space_group": "P-1", "property": "relaxed structure and formation energy", "method": {"name": "r²SCAN", "program": "dft", "known_error": "On compounds of Pa to Cm in our tests, with or without rVV10, it missed over 50 measured formation enthalpies by 0.07 to 0.08 eV per atom and 147 volumes by 2.2% on average."}, "notes": ["A learned potential took the relaxation's first steps, and DFT finished it. No distortion of lower symmetry was looked for, except any that an order of spins or orbitals brings, so the crystal may be unstable against one.", "The values with spin–orbit coupling rest on a further run, with no atom moved and the spins started along c. All the others leave it out. With Pa to Cm we haven't tested the coupling's effect on the formation energy against measurement, and it can differ much between functionals and between programs.", "The hull is built from a list of measured and predicted phases of these elements, in the same method. Most of those were relaxed by a learned potential and then loosely by DFT, which in a few left the potential's cell as it was.", "In our tests the cohesive energies of 22 transition metals missed by 0.4 eV per atom on average, and a compound carries its elements' errors in proportion.", "In our tests the cohesive energies of Th to Cm missed by up to 1 eV per atom.", "The density takes Pu's mass number as 244.", "A label such as La1 counts that element's sites, in the structure's order.", "Our list of phases has no other structure of this formula, so none was compared.", "A partly filled 5f shell has several states in r²SCAN, and a calculation can end in one that is up to 0.1 eV per atom above the lowest, with another gap and another ranking of the magnetic orders. An order of the 5f electrons can distort a crystal far more here than it really does: in our tests it strained a cubic one by 3.5%.", "The moments on plutonium are the spins alone, without the orbital moment, which opposes the spin and is usually as large or larger. The real moments on plutonium, and their order, may be quite different, or they may vanish. With five 5f electrons plutonium's real moment is about 1 μB at most, and with six it is zero, so a larger spin here doesn't mean a larger real moment.", "Plutonium has no stable isotope, so this crystal is radioactive.", "With spin–orbit coupling a gap in r²SCAN is usually too narrow, so it needn't be nearer the real one than the gap without.", "r²SCAN can choose the wrong magnetic order, or give one to a crystal that really has none."], "caution": "Some of these results are doubtful; see the notes after them.", "structure": {"cell": {"a": 8.105, "b": 8.83, "c": 8.878, "alpha": 80.09, "beta": 76.71, "gamma": 76.81}, "sites": [["La", "2i", 0.0666, 0.4804, 0.2365], ["La", "2i", 0.0687, 0.9996, 0.7427], ["Cu", "2i", 0.3072, 0.7475, 0.0158], ["Cu", "2i", 0.3146, 0.2544, 0.49], ["Pu", "2i", 0.429, 0.5108, 0.7638], ["Pu", "2i", 0.4436, 0.0062, 0.2433], ["S", "2i", 0.1137, 0.6645, 0.917], ["S", "2i", 0.1217, 0.1546, 0.4055], ["S", "2i", 0.2483, 0.0056, 0.0121], ["S", "2i", 0.2501, 0.2721, 0.7442], ["S", "2i", 0.2508, 0.7295, 0.2847], ["S", "2i", 0.2516, 0.5284, 0.4814], ["S", "2i", 0.4007, 0.8387, 0.5945], ["S", "2i", 0.4063, 0.3333, 0.0793]], "relaxed_in": "r²SCAN", "before_relaxation": {"source": "a calculated one from the Alexandria database", "space_group": "P2_1/m", "cell": {"a": 6.739, "b": 5.642, "c": 8.074, "beta": 107.13}, "sites": [["La", "2e", 0.231, 0.25, 0.4328], ["Cu", "2e", 0.7468, 0.25, 0.814], ["Pu", "2e", 0.2421, 0.25, 0.9391], ["S", "2e", 0.9271, 0.25, 0.0994], ["S", "2e", 0.9307, 0.25, 0.6181], ["S", "4f", 0.4832, 0.5142, 0.7547]]}}, "values": {"formation_energy_eV_per_atom": -1.74, "energy_above_hull_meV_per_atom": 33, "cohesive_energy_eV_per_atom": 5.01, "band_gap_eV": 0.52, "gap_is_direct": false, "least_direct_gap_eV": 0.58, "density_g_per_cm3": 6.39, "volume_Å3_per_atom": 21.33, "magnetic_order": "ferromagnetic", "kind_of_order_is_decided_in_this_method": false, "net_moment_μB_per_formula_unit": 5.0, "formation_energy_with_spin_orbit_eV_per_atom": -1.727, "band_gap_with_spin_orbit_eV": 0.37, "dimensions_of_bonding": 3, "is_polar": false, "nearest_neighbours_Å": {"Cu–S": 2.22, "S–S": 2.27, "Pu–S": 2.77, "La–S": 2.83}, "neighbours": {"La1": "8 S at 2.83 to 3.16 Å and 2 Cu at 3.43 and 3.46 Å", "La2": "8 S at 2.87 to 3.12 Å", "Cu1": "4 S (1 at 2.22, 2 at 2.27 and 1 at 2.31 Å), 3 Pu (1 at 3.16, 1 at 3.43 and 1 at 3.50 Å) and 1 La at 3.46 Å", "Cu2": "4 S at 2.22 to 2.35 Å, 2 Pu at 3.20 and 3.45 Å and 2 La at 3.43 and 3.51 Å", "Pu1": "8 S at 2.77 to 3.13 Å and 1 Cu at 3.16 Å", "Pu2": "8 S at 2.80 to 3.19 Å and 1 Cu at 3.20 Å", "S1 and S2": "1 Cu at 2.27 to 2.28 Å, 1 Pu at 2.77 to 2.82 Å and 3 La at 2.83 to 3.08 Å", "S3 and S4": "1 Cu at 2.22 Å, 2 Pu at 2.87 to 3.08 Å and 2 La at 2.96 to 3.10 Å", "S5 and S6": "1 S at 2.27 Å, 1 Cu at 2.31 to 2.35 Å (S–S–Cu 134 to 135°), 2 Pu at 2.95 to 3.13 Å and 2 La at 3.04 to 3.16 Å", "S7 and S8": "1 Cu at 2.26 to 2.27 Å, 3 Pu at 2.80 to 3.19 Å and 1 La at 2.87 to 2.91 Å"}, "shortest_distances_of_other_pairs_Å": {"La–Pu": 3.97}, "lowest_mixture_of_other_formulas": [{"formula": "La2PuS5", "space_group": "Pnma", "share_of_atoms": 0.381, "formation_energy_eV_per_atom": -2.3, "structure_is_by_analogy": true}, {"formula": "Pu2S3", "space_group": "Pnma", "share_of_atoms": 0.238, "formation_energy_eV_per_atom": -2.167, "structure_is_by_analogy": true}, {"formula": "LaCuS2", "space_group": "Pnma", "share_of_atoms": 0.191, "formation_energy_eV_per_atom": -1.706, "structure_is_from": "our own calculations"}, {"formula": "CuS", "space_group": "R-3m", "share_of_atoms": 0.191, "formation_energy_eV_per_atom": -0.293, "structure_is_from": "our own calculations"}], "energy_above_that_mixture_meV_per_atom": 33}, "notes_on_the_results": {"notes": ["The crystal's relaxation began in space group P2_1/m with 14 atoms in the primitive cell, and didn't keep that symmetry.", "Through its 8 S, each La shares faces with 2 Pu, edges with 4 La, 3 Cu and 2 Pu, and corners with 2 La, 2 Cu and 4 Pu. Through its 4 S, each Cu shares edges with 3 La and 4 Pu, and corners with 2 La. Through its 8 S, each Pu shares faces with 2 La, edges with 2 La, 4 Cu and 4 Pu, and corners with 4 La and 2 Pu.", "The formation energy is relative to double hcp La, fcc Cu, distorted δ-Pu (not its usual form, antiferromagnetic in r²SCAN, unlike the real metal) and orthorhombic S₈.", "The CuS in the mixture lies 8 meV per atom below a measured form, which is in space group P6_3/mmc (COD 9009723).", "The magnetic order is undecided, since an order that lay near or below parallel spins in rougher runs has no final run on this structure.", "The band gap is indirect, from the zone-boundary point k = (0, 0.5, 0) to the zone-boundary point k = (0, 0.5, 0.5). Both edges of the gap belong to the majority spin. The least direct gap within one spin lies at the zone-boundary point k = (0, 0.5, 0.5). r²SCAN puts the filled 5f levels of plutonium too high and the empty ones too low, so the real gap may be much wider than r²SCAN's. Here k is in the reciprocal axes of the conventional cell.", "Spin–orbit coupling changes the gap by at most a third, and on average narrows the direct gaps by under a third of the least one, so the bands are taken not to be inverted by it. Its band edges weren't searched for again with spin–orbit coupling, so its gap with that may be too wide."]}, "run_times": {"relaxation_and_ground_state": ["The learned potential PET-OMat, first guess at the structure, which DFT may not use (14 atoms): 8 s on 4 vCPUs (AMD EPYC).", "r²SCAN single point (14 atoms, 36 k-points, spin-polarised): 92 s on 4 vCPUs (Intel Xeon).", "r²SCAN single point, 17 runs (spin-polarised): from 35 s (28 atoms, 80 k-points, light settings) to 9.0 min (28 atoms, 80 k-points) on 16 vCPUs, summing to 48 min.", "r²SCAN single point, 4 runs (28 atoms, spin-polarised): from 5.5 min (75 k-points, light settings) to 25 min (144 k-points) on 32 vCPUs, summing to 47 min.", "r²SCAN relaxation, 3 runs (spin-polarised): from 2.9 min (14 atoms, 288 k-points, 6 steps) to 11 min (14 atoms, 150 k-points, 8 steps) on 16 vCPUs, summing to 20 min.", "r²SCAN relaxation, 4 runs (28 atoms, spin-polarised): from 45 min (36 k-points, 12 steps) to 1.7 h (80 k-points, 25 steps) on 32 vCPUs, summing to 5.1 h.", "r²SCAN relaxation, with its SCF unconverged, 4 runs (28 atoms, spin-polarised): from 3.4 min (36 k-points) to 51 min (80 k-points, 5 steps) on 16 vCPUs, summing to 93 min.", "r²SCAN single point, with its SCF unconverged, 2 runs (28 atoms, spin-polarised): 3.8 min (144 k-points) and 4.8 min (80 k-points) on 16 vCPUs (AMD EPYC).", "r²SCAN single point with band energies, 4 runs (28 atoms, spin-polarised): from 2.0 min (3×3×3 k-mesh, bands at 18 k-points) to 6.1 min (80 k-points, bands at 155 k-points) on 16 vCPUs (AMD EPYC), summing to 18 min.", "r²SCAN+SOC single point with band energies (28 atoms, 3×3×3 k-mesh, bands at 18 k-points): 14 min on 16 vCPUs (AMD EPYC).", "Together these used 241 vCPU-hours."]}}